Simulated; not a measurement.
{"reaction": "RhBr3 + H2 → RhHBr2 + HBr", "what": "Exchange of Br in rhodium tribromide with H2, in the gas", "about": "Each species is calculated as one uncharged molecule in vacuum, in its lowest form found, whatever its form in a real solid, liquid or vapour. Molecules are chosen to fill series, and some have never been made.", "series": ["Exchange of Br in MBr3 with H2, in the gas", "Exchange of X in RhX3 with H2, in the gas", "Exchange of Br in RhBr3 with a co-reactant, in the gas"], "method": {"program": "The DFT code, in Gaussian basis sets, with all electrons and scalar relativity (X2C).", "structures": "Shapes, conformers and spins were searched with the learned potential OrbMol-v2. The lowest few of each spin were then relaxed in PBE0-D3(BJ), which also gave the harmonic vibrations. That used x2c-TZVPPall on C and H, and the energies' basis on other atoms.", "energies": "Single points on those structures, each with a search for lower electronic states, in x2c-TZVPPall (quadruple zeta from K on) with added diffuse functions, and with no counterpoise correction. Open shells are unrestricted, and so is a singlet where that lowers it. Each species has the spin that is lowest in ωB97M-V, which is the main method. ωB97M(2) is a double hybrid. Its second-order term can fail badly for a partly filled d shell, above all in the first row.", "CCSD(T)": "On restricted Hartree–Fock orbitals, in x2c-TZVPPall, plus MP2's change on going to x2c-QZVPPall with added diffuse functions. Hf to Hg instead have cc-pwCVTZ-PP and cc-pwCVQZ-PP, with core potentials. The valence is correlated, with any shells just under it, and the rest is frozen. It isn't extrapolated to a complete basis.", "thermal_terms": "An ideal gas at 1 bar, of rigid rotors with PBE0-D3(BJ)'s unscaled harmonic vibrations. The entropy of modes under about 100 cm⁻¹ is damped by Grimme's formula. Only one conformer counts, so entropies and free energies of floppy molecules are rough. All the methods share these terms, and the spin–orbit shift.", "charges_and_bond_orders": "Intrinsic charges and spin populations come from the DFT code's own form of intrinsic atomic orbitals, and bond orders are Wiberg–Mayer indices in similar orbitals.", "spin_orbit_coupling": "Its shift is that of self-consistent two-component PBE0, in a triple-zeta basis with spin–orbit core potentials on heavy atoms. A light degenerate radical has its first-order lowering instead, and a free F, Cl or Br atom has its hydride's shift plus that lowering (an atom's from the DFT code's built-in PBE atom)."}, "check_against_measurements": "This reaction counts as unchecked, as the check had too few cases like it. On 30 measured exchange enthalpies (nearly all the mean, per ligand, of replacing all of a centre's halides, methyls or hydrides with HF or water), ωB97M-V is off by a mean of 5 kJ/mol (11%), and passes the marks that were set beforehand.", "check_of_the_search": "Of 139 random reactions that were searched again, with 2.5 times the effort and other random starts, 0 of 263 species and 2 of 32 saddles came out over 4 kJ/mol lower. The largest fall in a barrier was 41 kJ/mol (13%). The reaction enthalpies moved by a mean of 0.1 kJ/mol (0.04%). That leaves out 1 whose repeat hadn't ended.", "doubts": ["Some of these results are doubtful; see the notes after them."], "products_less_reactants": {"enthalpy_at_298_K_kJ_per_mol": {"ωB97M-V": 5.6, "PBE0-D3(BJ)": 17.3, "r²SCAN-D4": 32.1, "ωB97M(2)": 23.3, "CCSD(T)": 10.3}, "agreement": "The 5 values agree on its sign. They span 27 kJ/mol, or 478% of ωB97M-V's.", "its_parts_kJ_per_mol": {"ωB97M-V electronic energy": 2.1, "spin–orbit shift": 0.7, "PBE0-D3(BJ) zero-point energy": 7.0, "heating to 298 K": -4.2}, "PBE0-D3(BJ)_entropy_at_298_K_J_per_mol_K": 35, "ωB97M-V_Gibbs_energy_at_1_bar_kJ_per_mol": {"298 K": -5, "500 K": -13, "700 K": -21}, "D3(BJ)_dispersion's_part_of_PBE0's_value_kJ_per_mol": 5.2}, "barrier": {"path": "One step, in the reactant's spin, in which one molecule of the co-reactant binds to the centre, and passes a hydrogen to the leaving ligand's donor atom. No other mechanism was searched, and one may be faster. Oxidative addition followed by reductive elimination, a common path on a centre with d electrons to spare, wasn't searched.", "no_result": "In 48 tries the learned potential OrbMol-v2 found no saddle point that joins these reactants and products. That doesn't show that there is none."}, "species": [{"species": "RhBr3", "name": "rhodium tribromide", "formula": "Br3Rh", "spin": "singlet", "spins_tried": ["singlet", "triplet", "quintet"], "electronic_energies_of_other_low_spins_over_this_one_kJ_per_mol": {"triplet": {"ωB97M-V": 11.5, "PBE0-D3(BJ)": -6.4, "r²SCAN-D4": -15.2, "ωB97M(2)": 14.8}, "quintet": {"ωB97M-V": 37.4, "PBE0-D3(BJ)": 13.6, "r²SCAN-D4": -2.6, "ωB97M(2)": 43.6}}, "starts_relaxed": {"by the learned potential": 54, "by DFT, until clearly higher": 15}, "in_PBE0-D3(BJ)": {"bonds_to_the_centre": [{"ligand": "Br", "count": 3, "distances_Å": {"Rh–Br": 2.287}, "bond_order": 0.92, "relaxed_force_constant_N_per_m": 244, "ligand's_intrinsic_charge_e": -0.2}], "angles_degrees": {"Br–Rh–Br": [106]}, "centre's_charge_e": {"intrinsic": 0.6, "Bader": 0.65}, "dipole_moment_D": 1.39, "highest_filled_level_eV": -7.71, "orbital_gap_eV": 3.13, "zero_point_energy_kJ_per_mol": 6.5, "entropy_at_298_K_J_per_mol_K": 364, "strongest_harmonic_infrared_bands_[cm⁻¹,km/mol]": [[274, 4], [316, 39]], "atoms_Å": "Rh 0.000 0.000 0.000; Br 0.152 -0.663 -2.183; Br 2.062 0.816 0.559; Br -0.280 -1.911 1.224"}}, {"species": "H2", "name": "hydrogen", "formula": "H2", "smiles": "[H][H]", "spin": "singlet"}, {"species": "RhHBr2", "name": "dibromohydridorhodium", "formula": "HBr2Rh", "spin": "singlet", "spins_tried": ["singlet", "triplet", "quintet"], "electronic_energies_of_other_low_spins_over_this_one_kJ_per_mol": {"triplet": {"ωB97M-V": 1.5, "PBE0-D3(BJ)": -11.9, "r²SCAN-D4": -19.8, "ωB97M(2)": 6.2}}, "starts_relaxed": {"by the learned potential": 42, "by DFT, until clearly higher": 15}, "in_PBE0-D3(BJ)": {"bonds_to_the_centre": [{"ligand": "H", "count": 1, "distances_Å": {"Rh–H": 1.495}, "bond_order": 0.84, "relaxed_force_constant_N_per_m": 316, "ligand's_intrinsic_charge_e": 0.03}, {"ligand": "Br", "count": 2, "distances_Å": {"Rh–Br": 2.291}, "bond_order": 0.91, "relaxed_force_constant_N_per_m": 245, "ligand's_intrinsic_charge_e": -0.25}], "angles_degrees": {"Br–Rh–Br": [107], "Br–Rh–H": [91]}, "centre's_charge_e": {"intrinsic": 0.46, "Bader": 0.49}, "dipole_moment_D": 2.41, "highest_filled_level_eV": -7.43, "orbital_gap_eV": 3.19, "zero_point_energy_kJ_per_mol": 24.0, "entropy_at_298_K_J_per_mol_K": 332, "strongest_harmonic_infrared_bands_[cm⁻¹,km/mol]": [[288, 8], [318, 14], [466, 9], [557, 1], [2320, 10]], "atoms_Å": "Rh 0.000 0.000 0.000; H 1.310 -0.661 -0.284; Br 1.032 2.036 0.197; Br -0.062 -0.944 2.087"}}, {"species": "HBr", "name": "hydrogen bromide", "formula": "HBr", "smiles": "Br", "spin": "singlet"}], "notes_on_the_results": {"doubts": ["The methods disagree on the spin of RhBr3: the triplet is lower in PBE0-D3(BJ) and r²SCAN-D4. Every value is for the singlet.", "The methods disagree on the spin of RhBr3: the quintet is lower in r²SCAN-D4. Every value is for the singlet.", "The methods disagree on the spin of RhHBr2: the triplet is lower in PBE0-D3(BJ) and r²SCAN-D4. Every value is for the singlet."]}, "run_times": ["search over shapes, conformers and spins, with the learned potential OrbMol-v2, 4 runs (2 to 4 atoms): 10 to 29 s each on 4 vCPUs (AMD EPYC).", "PBE0-D3(BJ) relaxations and vibrations, in the DFT code, 4 runs (2 to 4 atoms): 3 to 11,220 s each on 4 vCPUs (AMD EPYC).", "single points in four functionals, with PBE0's charges and bond orders, in the DFT code, 7 runs (2 to 4 atoms): 10 to 645 s each on 4 vCPUs (AMD EPYC).", "PBE0 single points without and with spin–orbit coupling, in the DFT code, 4 runs (2 to 4 atoms): 3 to 59 s each on 4 vCPUs (AMD EPYC).", "CCSD(T) in a triple-zeta basis, and MP2 in a quadruple-zeta one, in the DFT code (4 atoms): 84 s on 16 vCPUs (AMD EPYC).", "CCSD(T) in a triple-zeta basis, and MP2 in a quadruple-zeta one, in the DFT code, 2 runs (2 atoms): 3 s each on 4 vCPUs (AMD EPYC).", "CCSD(T) in a triple-zeta basis, and MP2 in a quadruple-zeta one, in the DFT code (4 atoms): 35 s on 8 vCPUs (AMD EPYC).", "search for the saddle point, with the learned potential OrbMol-v2 (6 atoms): 222 s on 4 vCPUs (AMD EPYC)."]}